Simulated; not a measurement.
{"formula": "ZnSiO3", "space_group": "Pbca", "property": "Raman spectrum", "method": {"name": "harmonic modes at Γ, from force constants, Born charges and Raman tensors by perturbation theory in r²SCAN, with Placzek's formula for a powder's areas at 532 nm and 300 K, off resonance", "program": "The DFT code, with our own scripts for the modes, their symmetries and their areas", "known_error": "In our tests on 40 insulators, half of 110 measured Raman lines were met within 1.4%, and nine in ten within 7%; the line of largest area was the one that is measured strongest in 8 of 10 crystals (whose spectra we took from memory), and no efficiency was set against a measured one."}, "notes": ["Strongest means of largest area. Widths aren't calculated, and a narrow line may stand taller.", "Only a few kinds of bond are examined in naming a mode's motion, so it may also stretch others.", "The remaining notes are on the crystal's structure and ground state.", "The measured crystal that matches it was made under high pressure, and may be only metastable at normal pressure.", "The gap in r²SCAN is typically 20 to 30% too narrow, by our tests."], "values": {"lines_allowed_by_symmetry": 120, "strongest_line_cm-1": 60, "strongest_line_percent_of_area": 18, "strongest_line_efficiency_1e-9_per_cm_per_sr": 28, "total_efficiency_1e-9_per_cm_per_sr": 160, "lines": [{"frequency_cm-1": 46, "symmetry": "B1g", "area_percent_of_strongest": null, "kinetic_energy_and_motion": "O 68%, Zn 22%"}, {"frequency_cm-1": 60, "symmetry": "B2g", "area_percent_of_strongest": 10, "kinetic_energy_and_motion": "Zn 47%, O 33%, Si 20%"}, {"frequency_cm-1": 60, "symmetry": "Ag", "area_percent_of_strongest": 100, "kinetic_energy_and_motion": "Zn 62%, O 27%"}, {"frequency_cm-1": 71, "symmetry": "Ag", "area_percent_of_strongest": 8, "kinetic_energy_and_motion": "O 78%"}, {"frequency_cm-1": 84, "symmetry": "B1g", "area_percent_of_strongest": "<1", "kinetic_energy_and_motion": "Zn 65%, O 22%"}, {"frequency_cm-1": 93, "symmetry": "Ag", "area_percent_of_strongest": 12, "kinetic_energy_and_motion": "Zn 45%, O 37%, Si 18%"}, {"frequency_cm-1": 96, "symmetry": "B1g", "area_percent_of_strongest": 8, "kinetic_energy_and_motion": "Zn 55%, O 32%"}, {"frequency_cm-1": 97, "symmetry": "B3g", "area_percent_of_strongest": 7, "kinetic_energy_and_motion": "Zn 84%"}, {"frequency_cm-1": 98, "symmetry": "B2g", "area_percent_of_strongest": 5, "kinetic_energy_and_motion": "Zn 76%, O 17%"}, {"frequency_cm-1": 102, "symmetry": "B3g", "area_percent_of_strongest": 7, "kinetic_energy_and_motion": "Zn 84%"}, {"frequency_cm-1": 106, "symmetry": "B2g", "area_percent_of_strongest": 2, "kinetic_energy_and_motion": "Zn 75%, O 22%"}, {"frequency_cm-1": 110, "symmetry": "B1g", "area_percent_of_strongest": "<1", "kinetic_energy_and_motion": "Zn 77%, O 19%"}, {"frequency_cm-1": 111, "symmetry": "Ag", "area_percent_of_strongest": 30, "kinetic_energy_and_motion": "Zn 86%"}, {"frequency_cm-1": 119, "symmetry": "Ag", "area_percent_of_strongest": "<1", "kinetic_energy_and_motion": "Zn 58%, O 37%"}, {"frequency_cm-1": 120, "symmetry": "B3g", "area_percent_of_strongest": 1, "kinetic_energy_and_motion": "Zn 82%"}, {"frequency_cm-1": 120, "symmetry": "B1g", "area_percent_of_strongest": "<1", "kinetic_energy_and_motion": "Zn 53%, O 36%"}, {"frequency_cm-1": 130, "symmetry": "B2g", "area_percent_of_strongest": "<1", "kinetic_energy_and_motion": "Zn 76%, O 19%"}, {"frequency_cm-1": 135, "symmetry": "Ag", "area_percent_of_strongest": 11, "kinetic_energy_and_motion": "Zn 73%, O 18%"}, {"frequency_cm-1": 135, "symmetry": "B3g", "area_percent_of_strongest": "<1", "kinetic_energy_and_motion": "Zn 55%, O 31%"}, {"frequency_cm-1": 140, "symmetry": "B2g", "area_percent_of_strongest": 2, "kinetic_energy_and_motion": "Zn 40%, O 37%, Si 23%"}, {"frequency_cm-1": 142, "symmetry": "B3g", "area_percent_of_strongest": 3, "kinetic_energy_and_motion": "O 47%, Zn 29%, Si 23%"}, {"frequency_cm-1": 143, "symmetry": "B1g", "area_percent_of_strongest": 3, "kinetic_energy_and_motion": "O 42%, Zn 39%, Si 18%"}, {"frequency_cm-1": 147, "symmetry": "B1g", "area_percent_of_strongest": "<1", "kinetic_energy_and_motion": "Zn 62%, O 28%"}, {"frequency_cm-1": 147, "symmetry": "Ag", "area_percent_of_strongest": 6, "kinetic_energy_and_motion": "Zn 46%, O 36%, Si 19%"}, {"frequency_cm-1": 154, "symmetry": "B3g", "area_percent_of_strongest": 2, "kinetic_energy_and_motion": "O 62%, Zn 23%"}, {"frequency_cm-1": 155, "symmetry": "B2g", "area_percent_of_strongest": "<1", "kinetic_energy_and_motion": "O 49%, Zn 37%"}, {"frequency_cm-1": 159, "symmetry": "Ag", "area_percent_of_strongest": 5, "kinetic_energy_and_motion": "O 50%, Zn 29%, Si 20%"}, {"frequency_cm-1": 163, "symmetry": "B2g", "area_percent_of_strongest": "<1", "kinetic_energy_and_motion": "Zn 77%, O 18%"}, {"frequency_cm-1": 167, "symmetry": "B3g", "area_percent_of_strongest": "<1", "kinetic_energy_and_motion": "Zn 77%, O 19%"}, {"frequency_cm-1": 191, "symmetry": "B1g", "area_percent_of_strongest": "<1", "kinetic_energy_and_motion": "Zn 54%, O 31%, Si 15%"}, {"frequency_cm-1": 207, "symmetry": "B1g", "area_percent_of_strongest": "<1", "kinetic_energy_and_motion": "O 59%, Zn 31%"}, {"frequency_cm-1": 218, "symmetry": "Ag", "area_percent_of_strongest": 3, "kinetic_energy_and_motion": "O 50%, Zn 40%"}, {"frequency_cm-1": 225, "symmetry": "B2g", "area_percent_of_strongest": 3, "kinetic_energy_and_motion": "Zn 49%, O 42%"}, {"frequency_cm-1": 227, "symmetry": "B3g", "area_percent_of_strongest": "<1", "kinetic_energy_and_motion": "Zn 50%, O 35%"}, {"frequency_cm-1": 232, "symmetry": "Ag", "area_percent_of_strongest": 4, "kinetic_energy_and_motion": "O 60%, Si 23%, Zn 17%"}, {"frequency_cm-1": 241, "symmetry": "B2g", "area_percent_of_strongest": "<1", "kinetic_energy_and_motion": "O 72%, Zn 18%"}, {"frequency_cm-1": 243, "symmetry": "B3g", "area_percent_of_strongest": "<1", "kinetic_energy_and_motion": "O 54%, Zn 39%"}, {"frequency_cm-1": 246, "symmetry": "B1g", "area_percent_of_strongest": "<1", "kinetic_energy_and_motion": "O 61%, Si 26%"}, {"frequency_cm-1": 251, "symmetry": "Ag", "area_percent_of_strongest": 8, "kinetic_energy_and_motion": "O 53%, Si 28%, Zn 19%"}, {"frequency_cm-1": 254, "symmetry": "B1g", "area_percent_of_strongest": "<1", "kinetic_energy_and_motion": "O 75%"}, {"frequency_cm-1": 258, "symmetry": "B3g", "area_percent_of_strongest": "<1", "kinetic_energy_and_motion": "O 76%, Si 17%"}, {"frequency_cm-1": 262, "symmetry": "B1g", "area_percent_of_strongest": 2, "kinetic_energy_and_motion": "O 71%, Si 27%"}, {"frequency_cm-1": 269, "symmetry": "B2g", "area_percent_of_strongest": 1, "kinetic_energy_and_motion": "O 59%, Zn 32%"}, {"frequency_cm-1": 281, "symmetry": "Ag", "area_percent_of_strongest": 9, "kinetic_energy_and_motion": "O 54%, Zn 36%"}, {"frequency_cm-1": 287, "symmetry": "B3g", "area_percent_of_strongest": "<1", "kinetic_energy_and_motion": "O 86%"}, {"frequency_cm-1": 289, "symmetry": "B2g", "area_percent_of_strongest": 2, "kinetic_energy_and_motion": "O 77%, Zn 19%"}, {"frequency_cm-1": 296, "symmetry": "Ag", "area_percent_of_strongest": 57, "kinetic_energy_and_motion": "O 76%, Zn 16%"}, {"frequency_cm-1": 302, "symmetry": "B1g", "area_percent_of_strongest": "<1", "kinetic_energy_and_motion": "O 48%, Zn 37%"}, {"frequency_cm-1": 302, "symmetry": "Ag", "area_percent_of_strongest": 61, "kinetic_energy_and_motion": "O 82%"}, {"frequency_cm-1": 310, "symmetry": "B3g", "area_percent_of_strongest": "<1", "kinetic_energy_and_motion": "O 78%"}, {"frequency_cm-1": 313, "symmetry": "B2g", "area_percent_of_strongest": "<1", "kinetic_energy_and_motion": "O 86%"}, {"frequency_cm-1": 322, "symmetry": "B1g", "area_percent_of_strongest": "<1", "kinetic_energy_and_motion": "O 77%, Zn 16%"}, {"frequency_cm-1": 338, "symmetry": "Ag", "area_percent_of_strongest": 11, "kinetic_energy_and_motion": "O 84%"}, {"frequency_cm-1": 340, "symmetry": "B1g", "area_percent_of_strongest": "<1", "kinetic_energy_and_motion": "O 68%, Si 19%"}, {"frequency_cm-1": 343, "symmetry": "B3g", "area_percent_of_strongest": 4, "kinetic_energy_and_motion": "O 94%"}, {"frequency_cm-1": 351, "symmetry": "Ag", "area_percent_of_strongest": "<1", "kinetic_energy_and_motion": "O 62%, Si 23%, Zn 15%"}, {"frequency_cm-1": 352, "symmetry": "B2g", "area_percent_of_strongest": "<1", "kinetic_energy_and_motion": "O 90%"}, {"frequency_cm-1": 360, "symmetry": "B1g", "area_percent_of_strongest": "<1", "kinetic_energy_and_motion": "O 77%, Si 17%"}, {"frequency_cm-1": 364, "symmetry": "B3g", "area_percent_of_strongest": 4, "kinetic_energy_and_motion": "O 87%"}, {"frequency_cm-1": 366, "symmetry": "B2g", "area_percent_of_strongest": 1, "kinetic_energy_and_motion": "O 88%"}, {"frequency_cm-1": 398, "symmetry": "B1g", "area_percent_of_strongest": 1, "kinetic_energy_and_motion": "O 82%"}, {"frequency_cm-1": 407, "symmetry": "Ag", "area_percent_of_strongest": 13, "kinetic_energy_and_motion": "O 82%"}, {"frequency_cm-1": 417, "symmetry": "B2g", "area_percent_of_strongest": "<1", "kinetic_energy_and_motion": "Si 50%, O 47%"}, {"frequency_cm-1": 420, "symmetry": "B3g", "area_percent_of_strongest": "<1", "kinetic_energy_and_motion": "O 60%, Si 38%"}, {"frequency_cm-1": 424, "symmetry": "B1g", "area_percent_of_strongest": "<1", "kinetic_energy_and_motion": "O 80%"}, {"frequency_cm-1": 431, "symmetry": "B2g", "area_percent_of_strongest": "<1", "kinetic_energy_and_motion": "O 55%, Si 38%"}, {"frequency_cm-1": 436, "symmetry": "B3g", "area_percent_of_strongest": "<1", "kinetic_energy_and_motion": "Si 46%, O 43%"}, {"frequency_cm-1": 450, "symmetry": "B3g", "area_percent_of_strongest": "<1", "kinetic_energy_and_motion": "O 93%"}, {"frequency_cm-1": 451, "symmetry": "Ag", "area_percent_of_strongest": 1, "kinetic_energy_and_motion": "O 84%"}, {"frequency_cm-1": 454, "symmetry": "B2g", "area_percent_of_strongest": "<1", "kinetic_energy_and_motion": "O 91%"}, {"frequency_cm-1": 457, "symmetry": "B2g", "area_percent_of_strongest": "<1", "kinetic_energy_and_motion": "O 82%, Si 16%"}, {"frequency_cm-1": 461, "symmetry": "B3g", "area_percent_of_strongest": 1, "kinetic_energy_and_motion": "O 86%"}, {"frequency_cm-1": 479, "symmetry": "B2g", "area_percent_of_strongest": "<1", "kinetic_energy_and_motion": "O 72%, Si 25%"}, {"frequency_cm-1": 486, "symmetry": "Ag", "area_percent_of_strongest": 9, "kinetic_energy_and_motion": "O 77%, Si 21%"}, {"frequency_cm-1": 493, "symmetry": "B1g", "area_percent_of_strongest": "<1", "kinetic_energy_and_motion": "O 67%, Si 32%"}, {"frequency_cm-1": 512, "symmetry": "B1g", "area_percent_of_strongest": "<1", "kinetic_energy_and_motion": "O 70%, Si 28%"}, {"frequency_cm-1": 514, "symmetry": "B3g", "area_percent_of_strongest": "<1", "kinetic_energy_and_motion": "O 82%"}, {"frequency_cm-1": 516, "symmetry": "Ag", "area_percent_of_strongest": 2, "kinetic_energy_and_motion": "O 66%, Si 32%"}, {"frequency_cm-1": 523, "symmetry": "Ag", "area_percent_of_strongest": 13, "kinetic_energy_and_motion": "O 79%, Si 18%"}, {"frequency_cm-1": 523, "symmetry": "B3g", "area_percent_of_strongest": "<1", "kinetic_energy_and_motion": "O 95%"}, {"frequency_cm-1": 527, "symmetry": "B2g", "area_percent_of_strongest": "<1", "kinetic_energy_and_motion": "O 79%"}, {"frequency_cm-1": 533, "symmetry": "B2g", "area_percent_of_strongest": "<1", "kinetic_energy_and_motion": "O 94%"}, {"frequency_cm-1": 542, "symmetry": "B1g", "area_percent_of_strongest": "<1", "kinetic_energy_and_motion": "O 81%, Si 17%"}, {"frequency_cm-1": 549, "symmetry": "B3g", "area_percent_of_strongest": "<1", "kinetic_energy_and_motion": "O 73%, Si 16%"}, {"frequency_cm-1": 553, "symmetry": "Ag", "area_percent_of_strongest": 1, "kinetic_energy_and_motion": "O 66%, Si 24%"}, {"frequency_cm-1": 557, "symmetry": "B1g", "area_percent_of_strongest": "<1", "kinetic_energy_and_motion": "O 72%, Si 17%"}, {"frequency_cm-1": 559, "symmetry": "B3g", "area_percent_of_strongest": "<1", "kinetic_energy_and_motion": "O 80%, Si 15%"}, {"frequency_cm-1": 561, "symmetry": "B2g", "area_percent_of_strongest": "<1", "kinetic_energy_and_motion": "O 82%"}, {"frequency_cm-1": 635, "symmetry": "Ag", "area_percent_of_strongest": 2, "kinetic_energy_and_motion": "O 52%, Si 44%"}, {"frequency_cm-1": 638, "symmetry": "B1g", "area_percent_of_strongest": "<1", "kinetic_energy_and_motion": "O 57%, Si 41%"}, {"frequency_cm-1": 663, "symmetry": "Ag", "area_percent_of_strongest": 46, "kinetic_energy_and_motion": "O 67%, Si 32%"}, {"frequency_cm-1": 663, "symmetry": "B1g", "area_percent_of_strongest": "<1", "kinetic_energy_and_motion": "O 72%, Si 27%"}, {"frequency_cm-1": 774, "symmetry": "B3g", "area_percent_of_strongest": "<1", "kinetic_energy_and_motion": "Si 85%; stretches Si–O"}, {"frequency_cm-1": 779, "symmetry": "B2g", "area_percent_of_strongest": 1, "kinetic_energy_and_motion": "Si 83%, O 17%; stretches Si–O"}, {"frequency_cm-1": 783, "symmetry": "B3g", "area_percent_of_strongest": "<1", "kinetic_energy_and_motion": "Si 82%, O 18%; stretches Si–O"}, {"frequency_cm-1": 783, "symmetry": "B2g", "area_percent_of_strongest": "<1", "kinetic_energy_and_motion": "Si 82%, O 18%; stretches Si–O"}, {"frequency_cm-1": 851, "symmetry": "B2g", "area_percent_of_strongest": "<1", "kinetic_energy_and_motion": "O 77%, Si 22%; stretches Si–O"}, {"frequency_cm-1": 854, "symmetry": "B3g", "area_percent_of_strongest": 2, "kinetic_energy_and_motion": "O 81%, Si 19%; stretches Si–O"}, {"frequency_cm-1": 870, "symmetry": "B2g", "area_percent_of_strongest": "<1", "kinetic_energy_and_motion": "O 78%, Si 22%; stretches Si–O"}, {"frequency_cm-1": 877, "symmetry": "B3g", "area_percent_of_strongest": "<1", "kinetic_energy_and_motion": "O 72%, Si 28%; stretches Si–O"}, {"frequency_cm-1": 899, "symmetry": "Ag", "area_percent_of_strongest": "<1", "kinetic_energy_and_motion": "O 71%, Si 28%; stretches Si–O"}, {"frequency_cm-1": 918, "symmetry": "B1g", "area_percent_of_strongest": "<1", "kinetic_energy_and_motion": "O 66%, Si 34%; stretches Si–O"}, {"frequency_cm-1": 935, "symmetry": "Ag", "area_percent_of_strongest": 3, "kinetic_energy_and_motion": "O 56%, Si 43%; stretches Si–O"}, {"frequency_cm-1": 950, "symmetry": "B3g", "area_percent_of_strongest": "<1", "kinetic_energy_and_motion": "O 71%, Si 29%; stretches Si–O"}, {"frequency_cm-1": 952, "symmetry": "B2g", "area_percent_of_strongest": 2, "kinetic_energy_and_motion": "O 63%, Si 36%; stretches Si–O"}, {"frequency_cm-1": 964, "symmetry": "B1g", "area_percent_of_strongest": "<1", "kinetic_energy_and_motion": "O 67%, Si 33%; stretches Si–O"}, {"frequency_cm-1": 965, "symmetry": "Ag", "area_percent_of_strongest": "<1", "kinetic_energy_and_motion": "O 64%, Si 36%; stretches Si–O"}, {"frequency_cm-1": 969, "symmetry": "B3g", "area_percent_of_strongest": 2, "kinetic_energy_and_motion": "O 62%, Si 37%; stretches Si–O"}, {"frequency_cm-1": 972, "symmetry": "B1g", "area_percent_of_strongest": "<1", "kinetic_energy_and_motion": "O 66%, Si 33%; stretches Si–O"}, {"frequency_cm-1": 978, "symmetry": "B2g", "area_percent_of_strongest": "<1", "kinetic_energy_and_motion": "O 68%, Si 32%; stretches Si–O"}, {"frequency_cm-1": 983, "symmetry": "Ag", "area_percent_of_strongest": 34, "kinetic_energy_and_motion": "O 72%, Si 28%; stretches Si–O"}, {"frequency_cm-1": 991, "symmetry": "B1g", "area_percent_of_strongest": "<1", "kinetic_energy_and_motion": "O 75%, Si 25%; stretches Si–O"}, {"frequency_cm-1": 992, "symmetry": "Ag", "area_percent_of_strongest": 10, "kinetic_energy_and_motion": "O 74%, Si 26%; stretches Si–O"}, {"frequency_cm-1": 1037, "symmetry": "B1g", "area_percent_of_strongest": "<1", "kinetic_energy_and_motion": "O 75%, Si 25%; stretches Si–O"}, {"frequency_cm-1": 1038, "symmetry": "Ag", "area_percent_of_strongest": 1, "kinetic_energy_and_motion": "O 76%, Si 24%; stretches Si–O"}, {"frequency_cm-1": 1047, "symmetry": "B3g", "area_percent_of_strongest": "<1", "kinetic_energy_and_motion": "O 84%, Si 16%; stretches Si–O"}, {"frequency_cm-1": 1051, "symmetry": "B2g", "area_percent_of_strongest": "<1", "kinetic_energy_and_motion": "O 81%, Si 19%; stretches Si–O"}, {"frequency_cm-1": 1074, "symmetry": "B1g", "area_percent_of_strongest": "<1", "kinetic_energy_and_motion": "O 57%, Si 43%; stretches Si–O"}, {"frequency_cm-1": 1094, "symmetry": "B2g", "area_percent_of_strongest": "<1", "kinetic_energy_and_motion": "O 87%; stretches Si–O"}, {"frequency_cm-1": 1114, "symmetry": "B3g", "area_percent_of_strongest": "<1", "kinetic_energy_and_motion": "O 83%, Si 17%; stretches Si–O"}], "optical_modes_by_where_symmetry_allows_them": {"Raman": "30Ag + 30B1g + 30B2g + 30B3g", "infrared": "29B1u + 29B2u + 29B3u", "neither Raman nor infrared": "30Au"}, "mean_electronic_permittivity": 3.06}, "structure": {"cell": {"a": 5.295, "b": 18.203, "c": 9.198}, "sites": [["Zn", "8c", 0.0857, 0.1262, 0.1415], ["Zn", "8c", 0.0889, 0.1237, 0.4852], ["Si", "8c", 0.0951, 0.7251, 0.6643], ["Si", "8c", 0.2186, 0.0272, 0.8339], ["O", "8c", 0.0663, 0.552, 0.715], ["O", "8c", 0.0974, 0.6852, 0.1662], ["O", "8c", 0.1234, 0.6882, 0.5057], ["O", "8c", 0.161, 0.1966, 0.757], ["O", "8c", 0.2114, 0.5675, 0.985], ["O", "8c", 0.2211, 0.5623, 0.3392]], "relaxed_in": "r²SCAN", "starting_structure": "a measured one from the Crystallography Open Database"}, "ground_state": {"method": "r²SCAN", "program": "dft", "energy_above_hull_meV_per_atom": 29, "magnetic_order": "none"}, "notes_on_the_results": {"notes": ["Its lines under 50 cm⁻¹ aren't counted among the strongest, in the shares or in the efficiencies. They lie close to the laser's own line, and their areas go nearly as the inverse square of an unsure frequency. As calculated, and in percent of the strongest line above 50 cm⁻¹, the area is under 1 at 46 cm⁻¹.", "In the vibration at 60 cm⁻¹, with the largest move of an atom taken as 0.1 Å, the first-order changes of length include −0.01 to +0.03 Å for Zn–O (1.91 to 2.28 Å long, and changing most at 2.01).", "For the three strongest lines above 50 cm⁻¹, the sites with at least 15% of the kinetic energy are: Zn1 (32%) and Zn2 (29%) in the Ag line at 60 cm⁻¹; O5 (58%) in the Ag line at 302 cm⁻¹; O2 (42%) in the Ag line at 296 cm⁻¹. An element's sites are numbered in the structure's order.", "A separate calculation of its harmonic spectrum, by frozen waves, found no imaginary mode at its own wavevectors."]}, "run_times": {"this_property": ["r²SCAN DFPT Γ-point phonons, permittivity and Born charges with their ground state (80 atoms, 12 k-points, further k-points of its own for the field's response): 8.4 min on 16 vCPUs (AMD EPYC).", "r²SCAN DFPT Raman tensors and χ⁽²⁾ with their ground state (80 atoms, 6 k-points, 30-point k-mesh for the density and further k-points of its own for the field's response): 18 min on 16 vCPUs (Intel Xeon).", "Together these used 7.1 vCPU-hours."]}}